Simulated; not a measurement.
{"material": "amorphous Hf₈₈Ba₁₂ oxynitride with 41% N", "nominal_atomic_percent": {"Ba": 4.69, "Hf": 34.37, "N": 24.99, "O": 35.95}, "how_its_cells_were_made": "The learned potential PET-MAD-S 1.6 cooled 6 melts of about 100 atoms (starting temperature 4300 to 4500 K) at 95 to 99 K/ps, with its pressure corrected to DFT's, to 45% of their starting temperature, and then to 300 K in a few ps. VASP, in r²SCAN+rVV10 without spin, then relaxed each glass's atoms and volume at 0 K. Springs kept the hot anions from pairing. So fast a quench leaves more disorder than a real glass has, and the composition may really crystallise or unmix.", "cell": "Number 5 of 6. One cell's values scatter about the glass's.", "atoms_in_the_cell": {"Ba": 4, "Hf": 34, "N": 24, "O": 36}, "structure": {"method": "A learned potential's quench, last relaxed in r²SCAN+rVV10 by our DFT code.", "cubic_cell_side_angstrom": 11.197, "positions_angstrom": {"Ba": [[10.33, 4.99, 2.35], [7.47, 7.81, 8.2], [2.85, 4.02, 0.26], [8.11, 7.88, 1.02]], "Hf": [[3.1, 7.45, 10.64], [6.68, 4.05, 2.62], [10.49, 7.12, 6.11], [10.95, 3.79, 7.6], [8.66, 1.59, 7.52], [6.95, 10.62, 6.23], [2.18, 6.43, 7.63], [7.24, 7.12, 4.35], [1.98, 6.35, 3.95], [5.24, 1.21, 9.14], [2.5, 1.21, 6.97], [4.67, 1.3, 2.05], [5.13, 9.83, 0.06], [7.71, 4.7, 6.49], [2.23, 3.07, 3.91], [1.69, 9.44, 4.86], [10.91, 1.32, 10.39], [10.61, 10.28, 7.05], [10.89, 8.82, 9.66], [0.51, 1.1, 2.35], [2.66, 9.66, 8.37], [4.29, 8.03, 5.81], [2.58, 0.47, 10.83], [4.6, 4.96, 5.09], [5.51, 1.97, 5.44], [7.91, 10.78, 10.01], [8.04, 3.52, 9.86], [5.0, 4.8, 8.42], [4.96, 6.65, 1.87], [8.62, 1.88, 1.67], [9.46, 2.1, 4.64], [9.59, 9.8, 3.7], [5.5, 9.86, 3.7], [0.89, 9.24, 1.56]], "N": [[9.62, 0.71, 3.08], [6.29, 8.57, 5.65], [9.33, 3.51, 6.41], [7.25, 1.74, 9.18], [1.62, 10.6, 6.69], [0.0, 10.77, 9.15], [8.48, 6.52, 6.1], [3.4, 5.82, 9.34], [0.33, 5.69, 7.48], [0.84, 11.16, 0.68], [10.69, 9.16, 5.3], [3.08, 9.64, 10.48], [5.11, 7.78, 0.07], [7.12, 4.95, 8.6], [3.76, 9.62, 4.69], [2.08, 7.56, 5.85], [9.88, 2.86, 9.15], [10.29, 8.32, 7.84], [8.57, 3.3, 3.27], [4.54, 1.0, 11.15], [7.52, 1.52, 5.8], [2.63, 1.84, 2.28], [8.35, 10.67, 7.66], [4.3, 6.61, 3.99]], "O": [[0.35, 2.5, 4.08], [8.92, 9.02, 10.11], [10.23, 0.97, 6.34], [5.96, 10.41, 9.4], [7.09, 6.01, 2.42], [5.21, 0.61, 6.96], [10.19, 9.19, 1.84], [6.14, 8.25, 2.74], [9.01, 0.84, 11.09], [3.35, 1.95, 5.36], [1.77, 4.66, 2.74], [7.69, 10.3, 4.36], [8.83, 7.88, 3.56], [4.56, 10.45, 1.96], [0.05, 6.14, 4.42], [1.28, 2.65, 7.2], [6.71, 5.08, 4.7], [8.12, 3.81, 0.6], [7.08, 10.21, 0.55], [3.02, 6.58, 1.22], [6.55, 2.08, 1.81], [10.66, 2.42, 1.11], [1.67, 7.97, 8.85], [5.49, 0.68, 3.91], [4.99, 3.32, 3.81], [0.79, 7.92, 0.05], [0.81, 10.57, 3.36], [4.39, 6.03, 6.84], [2.63, 4.66, 5.21], [1.54, 2.09, 10.22], [4.43, 3.04, 9.0], [5.59, 3.74, 6.58], [3.19, 0.49, 8.74], [5.12, 4.69, 1.41], [4.16, 8.66, 7.75], [1.67, 8.15, 3.1]]}}, "density": {"method": "The volume that VASP's r²SCAN+rVV10 gave after the learned potential's quench.", "known_error": "It was 4% from the measured density (root mean square) in 45 oxide glasses and dense films.", "g_per_cm3": 8.91}, "thermal_conductivity": {"method": "Calculated by the harmonic theory of Allen and Feldman, in r²SCAN+rVV10 without spin, by our plane-wave PAW DFT code. That relaxed the cell's atoms again at its volume, to 0.003 eV/Å, and found its force constants by perturbation theory, at 500 eV and Γ. They were interpolated to 4×4×4 wavevectors, with the long-ranged forces of the Born charges. A mode's diffusivity sums its couplings to the others by the heat flux, and we gave that sum's delta function a Gaussian's standard deviation of 1.1 meV, which is four spacings of the lower half of the modes. The modes have Bose–Einstein statistics, and the structure is frozen at every temperature. Anharmonicity, the long free paths of sound waves, any electrons' heat and a film's interfaces are left out.", "known_error": "It usually reads low, and it failed its check on films. For about 55 bulk oxide glasses at room temperature, it gave a median 0.8 of the measured value, and 0.65 to 1.1 for eight in ten. About a quarter of those were measured as diffusivities, which we multiplied by our own heat capacities. For 19 oxide and nitride films the median was 0.8 too, but that range was 0.5 to 1.6, and it predicted the changes between one laboratory's films no better than assuming none. In–Zn and In–Ga–Zn oxides read 0.45 to 0.75, and no oxide of Hf or Zr could be checked. Other temperatures are nearly unchecked, and the cold values can be much lower still, as Si₃N₄'s was at 100 K.", "at_300_k_w_per_m_k": 0.672, "along_x_y_and_z_at_300_k_w_per_m_k": [0.679, 0.693, 0.644], "by_temperature_w_per_m_k": {"100 K": 0.356, "150 K": 0.47, "200 K": 0.558, "250 K": 0.624, "300 K": 0.672, "400 K": 0.733, "500 K": 0.768, "600 K": 0.788}}, "dielectric_response": {"method": "Perturbation theory in r²SCAN+rVV10 by our DFT code, on a shifted 2×2×2 mesh, with the ions' part from the harmonic modes at Γ. One soft mode can dominate that part in a cell.", "known_error": "These weren't themselves checked against measurements. In 356 oxide cells both constants were a median 2% above those of a method in VASP, whose static constant erred by about 25% against measured oxides. That one was 1.6 to 1.8 times too high for five of nine films with much La or Zr, and only 0.4 to 0.6 of the four highest measured constants, those of Nb₂O₅, SrTa₂O₆, LaLuO₃ and a bismuth borate.", "electronic_dielectric_constant": 5.16, "static_dielectric_constant": 20.5, "mean_born_charges_e": {"Ba": 2.86, "Hf": 4.66, "N": -3.18, "O": -2.6}}, "run_times": ["r²SCAN+rVV10 relaxation, perturbation theory with a field and Allen–Feldman sums in our DFT code (98 atoms): 879 s on 16 vCPUs (AMD EPYC)."]}